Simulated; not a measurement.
{"step": "Ni(acac)2* → Ni(acac)* + acac*", "covered_by": "Al*, 20 in the cell, or 12.2 a nm²", "abbreviations": {"acac": "acetylacetonate, C5H7O2"}, "face": "NiAl(110)", "about": "Part of a network of reactions for the thermal atomic layer deposition of NiAl on itself. The slab was cut from the crystal at rev-vdW-DF2's lattice (a = 2.881 Å), and is 6.2 Å thick, with its lowest 50% of atoms held and Al and Ni outermost. In rev-vdW-DF2 it had the lowest surface energy of 8 endings of 5 low-index faces that aren't polar, each in its smallest cell, at chemical potentials midway between those of the film's equilibria with its two neighbouring solids. In rev-vdW-DF2's tests of this slab with Cl, CO and an adatom, a finer k-mesh than the energies' moved an energy of adsorption by up to 0.02 eV (1.2%), a wider cell (where the site was the same) by 0.01 eV (1.1%), and more held layers by 0.04 eV (2.9%), where the percentages are of those energies' mean size.", "method": "Plane-wave PAW DFT in our DFT code. rev-vdW-DF2 made the structures and vibrations, from starts that learned potentials proposed, and r²SCAN+rVV10, optB88-vdW and RPBE are single points on those structures. optB88-vdW is close kin to rev-vdW-DF2, so their agreement shows little. RPBE has no dispersion, so it binds large fragments too weakly, to the slab and to each other. A star marks what is adsorbed. Energies are electronic, with no zero-point energy unless they say so. PET-MAD ran with D3 dispersion. The slab is Al56Ni56, with its lowest 56 atoms held, in a cell of 1.64 nm² by 27.5 Å, with a dipole correction. Its k-mesh is 2×2 shifted for structures and 3×3 for energies, which are extrapolated from a Gaussian smearing of 0.2 eV. Each energy had a search for lower electronic states. rev-vdW-DF2's also tested for a magnet, and the other methods have spin only where it found one. In a bond or a structure the slab's atoms are marked (s) and the layer's (l), and z is from the slab's highest atom under the layer alone. Atoms count as bonded within 1.22 times the sum of their covalent radii plus 0.1 Å, and hollows of different stacking aren't told apart. Wavenumbers are with the slab held still, so by the reduced mass the stretch of a bond to one of its atoms is too low, by up to about half where that atom is much the lighter. The layer is held still too, so the stretch of a heavy atom's bond to one of its light atoms can be several times too low. The layer serves as the surface. Its atoms stay near their places in the lowest arrangement found in which all touch the slab, and none of the slab's moves by over about 1.8 Å. Each energy is taken against that layer alone. Whatever the equation names is added to the whole layer. Whether such a layer would form, or last at a process's temperature, isn't tested here. Each reactant and product is at its lowest found, in a cell of its own with the whole layer.", "the_layer_alone_in_rev-vdW-DF2": {"copies_by_their_bonds": {"Al to 1 Al and 2 Ni": 10, "Al to 2 Al and 1 Ni": 6, "Al to 2 Al and 2 Ni": 4}, "contacts_of_bonding_length_between_copies": {"Al–Al": 47}}, "search": "The learned potential PET-MAD began 32 scans, and refined the lowest. Another search began from a low pose of Ni(acac)2* that DFT had relaxed. DFT tried only the lowest few paths, and a lower one may exist. Moves between sites are taken to be faster than the step.", "known_errors": ["Against 15 barriers of small molecules on Ru, Rh, Ir and NiAl, derived from measurements (three are those of functionals that match molecular beams, one of them RPBE), the mean absolute error was 0.41 eV (46% of the mean size) in rev-vdW-DF2, 0.50 (55%) in r²SCAN+rVV10, 0.35 (39%) in optB88-vdW and 0.16 (18%) in RPBE. On average rev-vdW-DF2 put the 7 from the gas 0.56 eV (77%) too low, the 5 splittings on the surface 0.29 eV (31%) too low and the 3 recombinations 0.28 eV (22%) too high. In rev-vdW-DF2, 29 differences between them of over 0.2 eV (0.87 on average) were 58% off, and 86% had the right sign. So rev-vdW-DF2 missed our pass mark (0.2 eV and 25%, with differences under 50% off and 85% right in sign). RPBE met it. Trends between faces are barely tested. No measured case had a halogen, a precursor or a large ligand, or was on Mo or a silicide.", "In all 26 whole reactions that were checked against tabulated enthalpies (of metal halides, carbonyls and RuO₄), all four methods put the way from the gaseous precursor to the film too far uphill, by a mean 1.6 to 1.9 eV a molecule (47% to 57% of the mean size). Their spread doesn't show this error, and how it's shared among the steps is unknown.", "That check is of clean faces. Among spectators only two values were checked, water's binding among O on Ru and CO's barrier to burning among O on Rh (with 0.44 of a layer, against the measured 0.5), and the mean absolute error was 0.18 eV (20% of the mean size) in rev-vdW-DF2, 0.33 (37%) in r²SCAN+rVV10, 0.18 (21%) in optB88-vdW and 0.27 (30%) in RPBE. These are too few for a pass.", "A lower arrangement may exist. A fragment that is no step's reactant has seldom had such a start.", "Of 161 random states and tops on covered faces, a search twice as long from another seed found one lower by over 0.1 eV for 29 (18%), by 1.12 eV at most, and only a higher one for 25. It found one for 1 of the 2 that had none.", "In 14 random cases with no spin in the narrower cells, VASP's r²SCAN+rVV10 gave the saddles' heights over their two ends within 0.008 eV of this program's on average (1.0% of their mean size), and 0.04 eV at worst."], "outcome": "The top is a saddle that was converged on DFT's forces, with a negative curvature along its mode. DFT relaxations from its two sides gave the structures before and after it. Those could stop at 0.05 eV/Å, so either may be a shelf and no true minimum. The saddle's mode hardly changes the reacting Ni–O distance, so it's mainly another motion, such as a turn, a slide or an approach to the slab.", "top_above_the_reactants_eV": {"covered": {"r²SCAN+rVV10": 0.14, "optB88-vdW": 0.45, "RPBE": -0.26}, "clean": {"rev-vdW-DF2": 0.27, "r²SCAN+rVV10": 0.33, "optB88-vdW": 0.24, "RPBE": 0.38}}, "top_above_the_free_molecule_eV": {"covered": {"r²SCAN+rVV10": -3.41, "optB88-vdW": -3.08, "RPBE": -0.27, "signs": "agree"}, "clean": {"rev-vdW-DF2": -1.5, "r²SCAN+rVV10": -2.02, "optB88-vdW": -1.79, "RPBE": 0.45}}, "rise_of_the_top_from_the_clean_face_eV": {"r²SCAN+rVV10": -1.39, "RPBE": -0.72, "signs": "agree"}, "rates": {"about": "By transition-state theory, at kT/h over the highest in free energy of the top and the two sides, with no tunnelling, diffusion or count of equivalent paths. Where two fragments meet, a constant is per site, and is to be multiplied by both coverages. The adsorbate's atoms vibrate harmonically on a rigid slab, with imaginary modes and those under 50 cm⁻¹ raised to that, which understates the entropy of what is loosely bound. They leave out the layer's own vibrations and the entropy of its arrangements. The products apart have no energy here, so no rise to them is counted.", "°C": [200, 300, 400], "forward": {"rev-vdW-DF2_zero_point_change_to_the_top_eV": 0.01, "rev-vdW-DF2_prefactor_over_the_top_at_300_°C_per_s": "1.4e+14", "log10_rate_constant_per_s": {"rev-vdW-DF2": [9.0, 10.0, 10.6], "r²SCAN+rVV10": [12.4, 12.8, 13.0], "optB88-vdW": [9.2, 10.1, 10.8], "RPBE": [13.0, 13.1, 13.1], "range_without_RPBE": [3.4, 2.4]}}, "from_the_gas": {"about": "Of an ideal gas that is trapped at every collision, and then either leaves or takes this step, on 15 sites a nm².", "collisions_per_site_and_s_at_10_Pa": [5000.0, 4600.0, 4200.0], "log10_chance_per_collision": {"rev-vdW-DF2": [0.0, 0.0, 0.0], "r²SCAN+rVV10": [0.0, 0.0, 0.0], "optB88-vdW": [0.0, 0.0, 0.0], "RPBE": [-7.9, -8.0, -8.0], "range": [7.9, 8.0, 8.0], "range_without_RPBE": [0.0, 0.0, 0.0]}}}, "in_rev-vdW-DF2": {"apart": {"Ni(acac)2*": "Ni to 1 Al; O to 2 Al (×2); C to 1 Al (×3); O to 1 Al (×2)"}, "along_the_path": {"before": {"eV_against_the_top_on_the_structures_mesh": -0.02, "parting_Ni1–O29_Å": 2.0, "bonded": "Ni to 2 Al; C to 1 Al; O to 1 Al (×4)"}, "top": {"eV_against_the_top_on_the_structures_mesh": 0.0, "parting_Ni1–O29_Å": 2.01, "bonded": "Ni to 2 Al; C to 1 Al; O to 1 Al (×4)"}, "after": {"eV_against_the_top_on_the_structures_mesh": -1.59, "parting_Ni1–O29_Å": 3.46, "bonded": "Ni to 6 Al and 2 Ni; C to 1 Al; O to 1 Al (×4)"}}, "at_the_top": {"bonds_to_the_slab_Å": {"Ni1–Al(l)": [2.57, 2.62], "C6–Al(l)": [2.07], "O7–Al(l)": [1.82], "O15–Al(l)": [1.82], "O21–Al(l)": [1.88], "O29–Al(l)": [1.88]}, "own_bonds_Å": {"C2–C6": 1.53, "Ni1–O7": 1.95, "C6–O7": 1.49, "C6–C8": 1.49, "C8–C10": 1.35, "C10–C11": 1.49, "Ni1–O15": 2.06, "C10–O15": 1.38, "C16–C20": 1.49, "Ni1–O21": 2.06, "C20–O21": 1.33, "C20–C22": 1.4, "C22–C24": 1.39, "C24–C25": 1.49, "Ni1–O29": 2.01, "C24–O29": 1.34}, "bader_charge_e": -3.0, "bader_charges_e": {"Ni1": 0.53, "C2": 0.02, "C6": -0.16, "O7": -1.26, "C8": -0.04, "C10": 0.46, "C11": 0.02, "O15": -1.34, "C16": 0.03, "C20": 0.62, "O21": -1.31, "C22": -0.02, "C24": 0.59, "C25": 0.02, "O29": -1.33}, "work_function_eV": {"the_layer_alone": 4.48, "with_it": 3.58}, "moment_of_the_cell_μB": 0.65, "wavenumbers_cm-1": "35 58 79 86 91 101 114 118 128 142 144 159 168 175 190 201 216 224 247 249 269 273 305 314 336 394 417 428 459 465 491 506 537 560 578 613 674 723 793 808 892 896 917 935 985 988 995 997 1006 1010 1015 1055 1143 1150 1169 1235 1295 1304 1334 1342 1346 1351 1354 1400 1408 1409 1413 1420 1422 1427 1445 1515 1614 2871 2901 2908 2914 2947 2958 2963 2971 2992 3030 3037 3040 3060 3097", "structure_Å": "Ni1 0.00 0.00 3.33; C2 0.86 -3.81 4.62; H3 1.12 -3.26 5.54; H4 1.80 -4.13 4.13; H5 0.30 -4.72 4.89; C6 0.02 -2.93 3.70; O7 0.86 -1.75 3.34; C8 -1.21 -2.53 4.44; H9 -1.42 -3.10 5.34; C10 -2.08 -1.54 4.14; C11 -3.24 -1.15 5.01; H12 -4.19 -1.25 4.46; H13 -3.28 -1.79 5.90; H14 -3.15 -0.10 5.32; O15 -1.88 -0.78 3.01; C16 2.76 1.85 6.06; H17 3.04 0.86 6.45; H18 2.63 2.55 6.90; H19 3.61 2.19 5.45; C20 1.54 1.75 5.22; O21 1.63 0.89 4.21; C22 0.36 2.44 5.51; H23 0.36 3.04 6.42; C24 -0.84 2.39 4.81; C25 -2.09 3.04 5.29; H26 -1.96 3.52 6.27; H27 -2.91 2.31 5.35; H28 -2.42 3.80 4.56; O29 -0.97 1.73 3.65; Al(l) 2.19 0.98 2.42; Al(l) -0.58 2.09 1.85; Al(l) -0.42 -3.76 1.86; Al(l) 1.96 -1.89 1.88; Al(l) -2.98 0.01 1.79"}}, "notes": ["Ni(acac)2* is bound differently on the clean face (Ni to 2 Al and 2 Ni; O to 1 Al (×2)), so the two faces' values are of unlike states.", "Ni(acac)2* is taken as it lands from the gas, with no full bond from its Ni to the slab. A form with one may be much lower, and may be the one in which it lands on another face.", "The clean face's top is no saddle.", "Where a top lies below the reactants or the products, the barrier is only the rise to the higher of those."], "doubts": ["Some of these results are doubtful; see the notes after them."], "notes_on_the_results": {"doubts": ["In rev-vdW-DF2 3 of 5 starts of Ni(acac)2* didn't stay as they were. The lowest of those became Ni* + 2 acac*, 1.86 eV below the given state, which may be short-lived.", "On a rigid slab the saddle has no imaginary mode, so its lowest one is left out of the rates."]}, "run_times": ["a search for a fragment's layers with the learned potential PET-MAD (146 atoms): 3,855 s on 16 vCPUs (AMD EPYC).", "anneals by molecular dynamics, and relaxations with a learned potential, and not DFT (132 atoms): 59 s on one shared H100.", "relaxations with a learned potential, and not DFT (132 atoms): 1 s on one shared H100.", "rev-vdW-DF2 relaxation of a slab in our DFT code, 5 runs (132 atoms): 71 to 159 s each on 16 vCPUs (AMD EPYC, Intel Xeon).", "rev-vdW-DF2 single point on a slab in our DFT code, with a search for lower electronic states, 3 runs (132 atoms): 49 to 558 s each on 16 vCPUs (AMD EPYC).", "a search for a fragment's poses with the learned potential PET-MAD (161 atoms): 3,163 s on 16 vCPUs (AMD EPYC).", "a search for a step's saddles with the learned potential PET-MAD, 2 runs (161 atoms): 2,565 to 3,235 s each on 16 vCPUs (Intel Xeon).", "rev-vdW-DF2 search for a saddle and its ends in our DFT code, with the learned potential PET-MAD choosing the steps, 2 runs (161 atoms): 7,310 to 23,043 s each on 16 vCPUs (AMD EPYC, Intel Xeon).", "r²SCAN+rVV10 single point on a slab in our DFT code, with a search for lower electronic states (132 atoms): 943 s on 16 vCPUs (Intel Xeon).", "optB88-vdW single point on a slab in our DFT code, with a search for lower electronic states (132 atoms): 141 s on 16 vCPUs (Intel Xeon).", "RPBE single point on a slab in our DFT code, with a search for lower electronic states (132 atoms): 125 s on 16 vCPUs (Intel Xeon).", "rev-vdW-DF2 single point on a slab in our DFT code, with a search for lower electronic states (161 atoms): 790 s on 32 vCPUs (Intel Xeon).", "r²SCAN+rVV10 single point on a slab in our DFT code, with a search for lower electronic states (161 atoms): 1,129 s on 32 vCPUs (Intel Xeon).", "optB88-vdW single point on a slab in our DFT code, with a search for lower electronic states (161 atoms): 268 s on 32 vCPUs (AMD EPYC).", "RPBE single point on a slab in our DFT code, with a search for lower electronic states (161 atoms): 560 s on 32 vCPUs (Intel Xeon).", "rev-vdW-DF2 force constants of an adsorbate by finite differences in our DFT code, 5 runs (161 atoms): 1,946 to 4,282 s each on 16 vCPUs (AMD EPYC, Intel Xeon)."]}